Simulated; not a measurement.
{"molecule": "BMe3(thf)", "what": "The cross section and rate for the ionisation of trimethyl(tetrahydrofuran)boron by electrons, with its polarisability, in the gas", "formula": "C7H17BO", "ligands": {"Me": "methyl", "thf": "tetrahydrofuran"}, "about": "Each species is calculated as one molecule in vacuum, in its lowest form found. Molecules are chosen to fill series, and some have never been made.", "series": ["The ions of MMe3(thf), in the gas", "The ions of B(thf)X3, in the gas", "The ions of BMe3L (L neutral), in the gas"], "method": {"structure": "The lowest form found of the neutral, a singlet, from starts that the learned potential OrbMol-v2 proposed. It was relaxed in ωB97X-D3(BJ), in PySCF.", "cross_section": "The binary-encounter-Bethe (BEB) model of Kim and Rudd (Phys. Rev. A 50, 3954), a formula with no fitted constant, on the binding and kinetic energies of Hartree–Fock orbitals from PySCF 2.15.1. Those are in def2-TZVP. The level with the largest share (98%) of the orbital that ωB97X-D3(BJ)'s ion lacks is moved to ωB97M-V's vertical ionisation energy, as is any that lies above that, and the others keep Hartree–Fock's energies, which are often too deep. The rates depend strongly on those levels, so they're rougher than the peak. It's the total over all the ions that a collision gives, but leaves out excitation followed by autoionisation. Orbitals of like energies are listed together.", "on_G₀W₀'s_levels": "The same sum, on ωB97X-D3(BJ)'s orbitals in that basis, with their binding energies from PySCF's G₀W₀ (density-fitted, by analytic continuation), and with no level moved. Each estimates a band of the photoelectron spectrum, without spin–orbit coupling, though beyond about 20 eV a real band often breaks up into satellites. Levels that DFT puts deeper than 40 eV only keep DFT's energies, and are marked so. A level's make-up is Löwdin's, in the free atoms' orbitals.", "dipole_and_polarisability": "ωB97M-V without its VV10 term, in PySCF, with all electrons in x2c-TZVPPall and diffuse functions. The polarisability is the electronic part alone, from the dipole in small static fields."}, "checks_against_measurements": ["On 13 measured peak cross sections of main-group molecules (etchants, CO2 and halides of Si, Ga, Ge and Sn), BEB on Hartree–Fock's levels is off by a mean of 1.54 Å² (20.6%), and it misses the limits that were set beforehand (20% in values, 50% in their differences, and 85% of those with the right sign). Its mean signed error is -9.8%, and its largest is 3.71 Å². Its differences between related molecules are 38% off, and 10 of the 11 that are clearly not zero have the right sign. On those 13, BEB on G₀W₀'s levels is off by 22.7%, and misses the limits too. On 7 more (alcohols, oxides of nitrogen and C2H2), which are too few to judge, the two are off by 12.5% and 20.6%, or 16.1% and 19.5% with a rough value for SiMe4.", "The rates, and the cross sections away from the peak, aren't checked.", "On 240 measured photoelectron bands up to 20 eV, of 50 small closed-shell molecules with no metal (matched in order), G₀W₀ is off by a mean of 0.24 eV (1.6%) and at most 1.0 eV, which passes the limit of 3% that was set beforehand. On 58 measured first bands of closed shells, many with heavy atoms, G₀W₀ is off by a mean of 0.15 eV (1.3%) and at most 0.5 eV, which passes the limit of 3% that was set beforehand. Radicals' aren't checked.", "On 16 measured polarisabilities (of hydrides, halides, three metallocenes and OsO4), ωB97M-V is off by a mean of 0.31 Å³ (3.6%), which passes the limit of 6% that was set beforehand, as do its trends. It had no case like this one, so this counts as unchecked."], "vertical_ionisation_energy_eV": {"ωB97M-V": 9.41, "PBE0-D3(BJ)": 9.1, "r²SCAN-D4": 8.85, "B2GP-PLYP-D3(BJ)": 9.42, "CCSD(T)": 9.58}, "Hartree–Fock_orbitals_[binding_eV,kinetic_eV,electrons]": [[10.7, 35.0, 2, "moved to the ionisation energy"], [10.8, 32.6, 2], [12.5, 47.5, 2], [13.1, 39.7, 2], [13.2, 28.1, 4], [13.5, 29.1, 4], [13.7, 33.1, 2], [14.1, 31.6, 2], [14.5, 26.1, 4], [15.0, 29.6, 2], [15.9, 35.1, 2], [16.2, 37.8, 2], [16.8, 27.0, 2], [17.2, 41.2, 2], [19.4, 32.7, 2], [19.8, 35.3, 2], [22.8, 39.2, 4], [24.0, 33.3, 4], [25.7, 31.9, 2], [27.8, 39.8, 2], [29.6, 40.1, 2], [38.6, 66.2, 2], [205.4, 296.7, 2], [305.4, 435.9, 14], [560.7, 794.4, 2]], "BEB_cross_section_Å²": {"10 eV": 0.0839, "12 eV": 0.513, "15 eV": 2.17, "20 eV": 6.92, "30 eV": 14.3, "50 eV": 20.6, "70 eV": 22.1, "100 eV": 21.7, "200 eV": 17.3, "500 eV": 10.2, "1000 eV": 6.18}, "its_peak": {"eV": 76, "Å²": 22.2}, "BEB_rate_coefficient_for_Maxwellian_electrons_m³_per_s": {"kT = 2 eV": {"value": 3.6e-16, "with_the_methods'_highest_and_lowest_ionisation_energies": [3.5e-16, 4.4e-16]}, "kT = 3 eV": {"value": 3.3e-15, "with_the_methods'_highest_and_lowest_ionisation_energies": [3.2e-15, 3.7e-15]}, "kT = 5 eV": {"value": 2.4e-14, "with_the_methods'_highest_and_lowest_ionisation_energies": [2.4e-14, 2.6e-14]}, "kT = 10 eV": {"value": 1.4e-13, "with_the_methods'_highest_and_lowest_ionisation_energies": [1.4e-13, 1.4e-13]}}, "on_G₀W₀'s_levels": {"G₀W₀_levels_[binding_eV,kinetic_eV,electrons,make-up]": [[9.8, 37.7, 2, "56% C 2p"], [10.0, 33.2, 2, "62% C 2p"], [11.1, 49.8, 2, "47% O 2p, 25% C 2p"], [12.1, 43.8, 2, "46% C 2p, 24% O 2p"], [12.4, 28.3, 4, "58% C 2p, 40% H 1s"], [12.7, 29.2, 4, "56% C 2p, 41% H 1s"], [12.9, 33.9, 2, "73% C 2p, 22% H 1s"], [13.3, 32.1, 2, "69% C 2p, 27% H 1s"], [13.7, 27.1, 4, "62% C 2p, 30% H 1s"], [14.0, 28.9, 2, "57% C 2p, 25% H 1s"], [14.6, 35.6, 2, "55% C 2p, 21% H 1s"], [15.1, 37.7, 2, "50% C 2p, 23% H 1s"], [15.7, 27.7, 2, "64% C 2p, 30% H 1s"], [15.8, 42.3, 2, "42% C 2p, 32% O 2p"], [17.7, 30.9, 2, "56% C 2p"], [18.0, 34.6, 2, "42% C 2p, 27% O 2p"], [20.5, 40.3, 4, "32% C 2s, 28% H 1s"], [21.1, 34.1, 4, "47% C 2s, 34% H 1s"], [22.3, 32.5, 2, "47% C 2s, 32% H 1s"], [24.5, 41.2, 2, "52% C 2s, 21% H 1s"], [25.7, 41.5, 2, "53% C 2s"], [32.8, 65.9, 2, "57% O 2s"], [185.1, 296.3, 2, "99% B 1s", "DFT's"], [279.5, 435.5, 14, "99% C 1s", "DFT's"], [524.4, 793.8, 2, "100% O 1s", "DFT's"]], "BEB_cross_section_Å²": {"10 eV": 0.0272, "12 eV": 0.616, "15 eV": 3.1, "20 eV": 8.64, "30 eV": 16.9, "50 eV": 23.6, "70 eV": 24.9, "100 eV": 24.2, "200 eV": 19.1, "500 eV": 11.2, "1000 eV": 6.75}, "its_peak": {"eV": 74, "Å²": 24.9}, "BEB_rate_coefficient_for_Maxwellian_electrons_m³_per_s": {"kT = 2 eV": 4.7e-16, "kT = 3 eV": 4.3e-15, "kT = 5 eV": 3e-14, "kT = 10 eV": 1.7e-13}, "agreement": "Its first level, at 9.79 eV, is 4% above ωB97M-V's vertical ionisation energy. Its peak is 12% above that on Hartree–Fock's levels, and its rate at kT = 3 eV is 29% above theirs."}, "in_ωB97M-V": {"dipole_moment_D": 4.63, "mean_polarisability_Å³": 15.7}, "atoms_in_ωB97X-D3(BJ)_Å": "B 0.000 0.000 0.000; C -0.598 -0.876 -1.209; H -1.424 -0.308 -1.674; H -1.028 -1.848 -0.910; H 0.141 -1.064 -2.007; C -0.909 0.087 1.328; H -0.416 0.586 2.181; H -1.297 -0.884 1.683; H -1.798 0.699 1.092; C 0.694 1.378 -0.456; H 1.131 1.970 0.367; H -0.081 2.017 -0.915; H 1.474 1.234 -1.225; C 3.076 -1.529 2.064; C 1.929 -2.530 2.215; C 1.169 -2.355 0.905; O 1.409 -0.982 0.505; C 2.383 -0.363 1.377; H 3.869 -1.941 1.419; H 3.530 -1.236 3.022; H 1.287 -2.250 3.065; H 2.265 -3.566 2.365; H 0.087 -2.504 0.997; H 1.555 -3.003 0.102; H 3.039 0.258 0.753; H 1.851 0.281 2.094", "run_times": ["ωB97X-D3(BJ) relaxations of a neutral species, with its vibrations, and its single points in four functionals and with spin–orbit coupling, and its ions at that structure, its Hartree–Fock orbitals and its dipole in small fields, in PySCF (26 atoms): 1,223 s on 8 vCPUs (AMD EPYC).", "ωB97X-D3(BJ) single points of a neutral and its cation, with the neutral's Hartree–Fock orbitals and G0W0 levels, in PySCF (26 atoms): 186 s on 8 vCPUs (AMD EPYC)."]}